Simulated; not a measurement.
{"formula": "SrIrZn3", "space_group": "P4/nmm", "property": "orbital make-up of the electronic states", "method": {"name": "r²SCAN, with Löwdin's projections of the states", "program": "our DFT code", "known_error": "In our tests on 61 crystals, our DFT code and VASP agreed within 0.05 eV on a centre and 1 point on a share nine times in ten, but another choice of orbitals often changes a share by 10 to 60% of itself, and typically moves a centre by 0.1 eV, or by 0.3 for an early metal's d and 0.7 for a metal's p."}, "notes": ["Our DFT code projects the states on free atoms' orbitals, made orthogonal by Löwdin's method, and our own script averages over energy, so counts and shares are approximate.", "A shell's centre is the mean energy of the middle 80% of its filled states, over all its element's atoms, and its marks are the means around their 10% and 90% points. Its count includes its share of the bonds, so a formally empty shell has one too.", "In our tests against measurement (in arXiv:1505.05245 and arXiv:2007.11150), r²SCAN put the d states of Zn and Cd 1.6 to 3.2 eV too high.", "Energies are from the Fermi level, and states are counted down to −12 eV, or −17 for Zn 3d. A shell may have gaps between its marks, so its centre is a mean and needn't be a level. Weight in a distant band can pull a mark far out, and the centre too.", "Densities of states are of both spins, and are converged to about 5%, except beside narrow peaks and in dips. Those at the Fermi level are averaged over about 0.1 eV, so beside a steep edge they take in its tail.", "The empty d shell of Sr is projected on for the shares, and not for the counts.", "The d shell of Sr is wide enough to take in part of the neighbours' states, so its weight at the Fermi level can be too high.", "These states are calculated without spin–orbit coupling, which would split Ir 5d."], "caution": "Some of these results are doubtful; see the notes after them.", "values": {"filled_shells": {"Ir 5d": {"electrons_per_atom": 8.7, "centre_eV": -2.33, "lower_mark_eV": -4.6, "upper_mark_eV": -1.1}, "Zn 3d": {"electrons_per_atom": 10.0, "centre_eV": -7.12, "lower_mark_eV": -7.5, "upper_mark_eV": -6.8}}, "states_at_the_fermi_level_per_eV_per_atom": 0.44, "mean_states_per_eV_per_atom_in_ranges_from_the_fermi_level": {"−1.5 to 0 eV": 0.5, "−0.3 to 0 eV": 0.51, "0 to 0.3 eV": 0.41, "0 to 1.5 eV": 0.35}, "shares_at_the_fermi_level_percent": {"Sr 4d": 24, "Ir 5d": 13, "Zn 3d": 1, "the rest": 62}, "states_at_the_fermi_level_per_eV_per_atom_of_its_element": {"Sr 4d": 0.53, "Ir 5d": 0.28, "Zn 3d": 0.009}}, "structure": {"origin_choice": 2, "cell": {"a": 6.415, "c": 5.037}, "sites": [["Sr", "2a", 0.75, 0.25, 0], ["Ir", "2c", 0.25, 0.25, 0.3167], ["Zn", "2c", 0.25, 0.25, 0.8278], ["Zn", "4e", 0, 0, 0.5]], "relaxed_in": "r²SCAN", "starting_structure": "a calculated one from the Open Quantum Materials Database"}, "ground_state": {"method": "r²SCAN", "program": "our DFT code", "energy_above_hull_meV_per_atom": 0, "magnetic_order": "none"}, "notes_on_the_results": {"notes": ["Within 1.5 eV of the Fermi level the density of states, per eV and atom and averaged over about 0.1 eV, is highest (0.75) at the upper end of that range. Within 1.5 eV of the Fermi level it is lowest (0.097) at +0.75 eV.", "The rest of the states lies in shells that aren't named, such as most elements' outer s, or in no orbital, as between the atoms. At the Fermi level it is so large that the named shells are a poor description. Most metals' empty p shells aren't projected on, so their neighbours' counts and shares take in part of that weight."]}, "run_times": {"this_property": ["Our DFT code, r²SCAN single point with density of states, 2 runs (10 atoms, 252 k-points, 1,300-point k-mesh for the density of states): 18 to 19 s each on 16 vCPUs (AMD EPYC).", "Of these, the runs added for the analysis of the shells (methods run: r²SCAN) used 4.8 vCPU-minutes.", "Of these, the runs added for the analysis of the Fermi level (methods run: r²SCAN) used 5.1 vCPU-minutes.", "A calculation may also rest on runs that weren't added for it."]}}